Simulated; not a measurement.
{"formula": "LuNi5Sn", "space_group": "Pnma", "property": "Bader charges", "method": {"name": "r²SCAN, with Bader's analysis of the density", "program": "our DFT code", "known_error": "In our tests on over 100 crystals, our DFT code's and VASP's mean charges of an element differed by 0.01 e in the median, and by about 0.3 e at most, in perchlorates, where our DFT code's match a calculation with all the electrons."}, "notes": ["Sites are numbered by element in the order of the structure's list, and are given only where an element's atoms differ by 0.05 e or more.", "A Bader charge is not an oxidation state: in a salt it's usually smaller, and in an alloy it also counts how the atoms share the space.", "Our own script averages the atoms' charges, and gives any maximum of the density on a bond between two like atoms of a non-metal or metalloid to those atoms.", "Electrons between the atoms, as in an electride, count as an atom's unless the density has a maximum there.", "The values leave out spin–orbit coupling."], "caution": "The crystal's structure or ground state is in some doubt; see the notes after the results.", "structure": {"cell": {"a": 7.927, "b": 4.774, "c": 10.126}, "sites": [["Lu", "4c", 0.2471, 0.25, 0.0619], ["Ni", "4c", 0.0463, 0.25, 0.5996], ["Ni", "4c", 0.3111, 0.25, 0.7415], ["Ni", "4c", 0.4157, 0.25, 0.5165], ["Ni", "8d", 0.0661, 0.5, 0.8097], ["Sn", "4c", 0.1399, 0.25, 0.3621]], "relaxed_in": "r²SCAN", "starting_structure": "a calculated one from the Materials Project"}, "values": {"mean_charges_e": {"Lu": 1.65, "Ni": -0.37, "Sn": 0.19}, "charges_of_unlike_sites_e": {"Ni1": -0.46, "Ni2": -0.31, "Ni3": -0.43, "Ni4": -0.32}, "mean_basin_volumes_Å3": {"Lu": 13.6, "Ni": 12.8, "Sn": 18.1}}, "ground_state": {"method": "r²SCAN", "program": "our DFT code", "energy_above_hull_meV_per_atom": 0, "magnetic_order": "ferromagnetic", "kind_of_order_is_decided_in_this_method": false}, "notes_on_the_results": {"notes": ["The remaining notes are on the crystal's structure and ground state.", "The magnetic order is undecided, since the lowest states are too close to rank with confidence. DFT often gives a metal weak moments that the real one lacks, so this one's may not be real."]}, "run_times": {"this_property": ["Our DFT code, r²SCAN single point with Bader charges (28 atoms, 240 k-points, spin-polarised): 2.6 min on 16 vCPUs (AMD EPYC)."]}}